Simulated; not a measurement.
{"formula": "GaCl2", "space_group": "Pnna", "property": "infrared spectrum", "method": {"name": "r²SCAN+rVV10, from the harmonic vibrations at Γ and the Born charges, with the response to a field in r²SCAN", "program": "dft", "known_error": "In our tests of r²SCAN on 200 measured infrared and Raman lines of 41 crystals, half of the frequencies were within 1.6% and nine in ten within 7%, soft ones worst, but no intensity was compared with a measurement."}, "notes": ["By symmetry, the optical modes are 8Ag + 9B1g + 10B2g + 9B3g, seen in Raman spectra alone; 8B1u + 9B2u + 8B3u, seen in infrared spectra alone; and 8Au, seen in neither.", "Only a few kinds of bond are examined in naming a mode's motion, so it may also stretch others.", "The lines are at their harmonic, transverse frequencies. Stability away from Γ wasn't calculated. Intensities are areas, averaged over directions and for a mole of the formula as it's written. A relative one has the largest as 100, and is null where symmetry forbids the line. Brackets give the direction of the field that is absorbed. Only the main shares of the kinetic energy are given.", "The remaining notes are on the crystal's structure and ground state.", "A real form can lie above another if it is made at high pressure or temperature. DFT can also misrank two forms, as r²SCAN puts rutile above anatase, and hcp Co above bcc.", "The gap of a halide in r²SCAN+rVV10 is typically 25 to 35% too narrow, by our tests."], "caution": "The crystal's structure or ground state is in some doubt; see the notes after the results.", "structure": {"cell": {"a": 7.139, "b": 9.377, "c": 9.414}, "sites": [["Ga", "4c", 0.25, 0, 0.1818], ["Ga", "4d", 0.6697, 0.25, 0.25], ["Cl", "8e", 0.0066, 0.046, 0.3155], ["Cl", "8e", 0.1643, 0.6814, 0.4489]], "relaxed_in": "r²SCAN+rVV10", "starting_structure": "a measured one from the Crystallography Open Database"}, "values": {"infrared_active_lines": 25, "strongest_line_cm-1": 357, "its_intensity_km_per_mol": 104, "total_intensity_km_per_mol": 511, "highest_polar_longitudinal_frequency_cm-1": 394, "lines": [{"frequency_cm-1": 22, "symmetry": "B2g", "relative_intensity": null, "raman_active": true, "kinetic_energy": "Ga 50%, Cl 50%", "motion": "shifts GaCl₄ groups"}, {"frequency_cm-1": 29, "symmetry": "B2g", "relative_intensity": null, "raman_active": true, "kinetic_energy": "Ga 92%"}, {"frequency_cm-1": 36, "symmetry": "B3g", "relative_intensity": null, "raman_active": true, "kinetic_energy": "Ga 66%, Cl 34%"}, {"frequency_cm-1": 37, "symmetry": "B2g", "relative_intensity": null, "raman_active": true, "kinetic_energy": "Ga 64%, Cl 36%"}, {"frequency_cm-1": 38, "symmetry": "B2u (∥ b)", "relative_intensity": 23, "raman_active": false, "kinetic_energy": "Ga 60%, Cl 40%"}, {"frequency_cm-1": 39, "symmetry": "Ag", "relative_intensity": null, "raman_active": true, "kinetic_energy": "Ga 94%"}, {"frequency_cm-1": 45, "symmetry": "B1u (∥ c)", "relative_intensity": 30, "raman_active": false, "kinetic_energy": "Ga 85%"}, {"frequency_cm-1": 49, "symmetry": "Au", "relative_intensity": null, "raman_active": false, "kinetic_energy": "Cl 53%, Ga 47%", "motion": "shifts GaCl₄ groups"}, {"frequency_cm-1": 51, "symmetry": "B3g", "relative_intensity": null, "raman_active": true, "kinetic_energy": "Cl 69%, Ga 31%"}, {"frequency_cm-1": 53, "symmetry": "B3u (∥ a)", "relative_intensity": 36, "raman_active": false, "kinetic_energy": "Ga 55%, Cl 45%"}, {"frequency_cm-1": 54, "symmetry": "B2u (∥ b)", "relative_intensity": 0, "raman_active": false, "kinetic_energy": "Ga 87%"}, {"frequency_cm-1": 54, "symmetry": "B1g", "relative_intensity": null, "raman_active": true, "kinetic_energy": "Ga 90%"}, {"frequency_cm-1": 56, "symmetry": "Au", "relative_intensity": null, "raman_active": false, "kinetic_energy": "Ga 92%"}, {"frequency_cm-1": 61, "symmetry": "B2u (∥ b)", "relative_intensity": 20, "raman_active": false, "kinetic_energy": "Cl 60%, Ga 40%"}, {"frequency_cm-1": 63, "symmetry": "B3u (∥ a)", "relative_intensity": 17, "raman_active": false, "kinetic_energy": "Cl 74%, Ga 26%", "motion": "turns GaCl₄ groups"}, {"frequency_cm-1": 63, "symmetry": "Ag", "relative_intensity": null, "raman_active": true, "kinetic_energy": "Cl 95%", "motion": "turns GaCl₄ groups"}, {"frequency_cm-1": 63, "symmetry": "B2g", "relative_intensity": null, "raman_active": true, "kinetic_energy": "Cl 67%, Ga 33%"}, {"frequency_cm-1": 64, "symmetry": "Ag", "relative_intensity": null, "raman_active": true, "kinetic_energy": "Cl 53%, Ga 47%", "motion": "shifts GaCl₄ groups"}, {"frequency_cm-1": 66, "symmetry": "B1u (∥ c)", "relative_intensity": 0, "raman_active": false, "kinetic_energy": "Ga 94%"}, {"frequency_cm-1": 67, "symmetry": "B1g", "relative_intensity": null, "raman_active": true, "kinetic_energy": "Cl 59%, Ga 41%", "motion": "shifts GaCl₄ groups"}, {"frequency_cm-1": 69, "symmetry": "B2u (∥ b)", "relative_intensity": 2, "raman_active": false, "kinetic_energy": "Cl 74%, Ga 26%", "motion": "shifts GaCl₄ groups"}, {"frequency_cm-1": 70, "symmetry": "B3g", "relative_intensity": null, "raman_active": true, "kinetic_energy": "Cl 68%, Ga 32%"}, {"frequency_cm-1": 74, "symmetry": "B3u (∥ a)", "relative_intensity": 20, "raman_active": false, "kinetic_energy": "Cl 90%", "motion": "turns GaCl₄ groups"}, {"frequency_cm-1": 76, "symmetry": "B1g", "relative_intensity": null, "raman_active": true, "kinetic_energy": "Cl 57%, Ga 43%"}, {"frequency_cm-1": 77, "symmetry": "B2g", "relative_intensity": null, "raman_active": true, "kinetic_energy": "Cl 73%, Ga 27%"}, {"frequency_cm-1": 78, "symmetry": "B2u (∥ b)", "relative_intensity": 1, "raman_active": false, "kinetic_energy": "Cl 97%", "motion": "turns GaCl₄ groups"}, {"frequency_cm-1": 80, "symmetry": "B3g", "relative_intensity": null, "raman_active": true, "kinetic_energy": "Cl 62%, Ga 38%"}, {"frequency_cm-1": 84, "symmetry": "Au", "relative_intensity": null, "raman_active": false, "kinetic_energy": "Cl 97%", "motion": "turns GaCl₄ groups"}, {"frequency_cm-1": 84, "symmetry": "B3u (∥ a)", "relative_intensity": 0, "raman_active": false, "kinetic_energy": "Cl 67%, Ga 33%", "motion": "shifts GaCl₄ groups"}, {"frequency_cm-1": 85, "symmetry": "B2g", "relative_intensity": null, "raman_active": true, "kinetic_energy": "Cl 90%", "motion": "turns GaCl₄ groups"}, {"frequency_cm-1": 90, "symmetry": "B1g", "relative_intensity": null, "raman_active": true, "kinetic_energy": "Ga 58%, Cl 42%"}, {"frequency_cm-1": 92, "symmetry": "B1u (∥ c)", "relative_intensity": 0, "raman_active": false, "kinetic_energy": "Cl 96%", "motion": "turns GaCl₄ groups"}, {"frequency_cm-1": 102, "symmetry": "B3g", "relative_intensity": null, "raman_active": true, "kinetic_energy": "Cl 85%, Ga 15%", "motion": "turns GaCl₄ groups"}, {"frequency_cm-1": 109, "symmetry": "B1g", "relative_intensity": null, "raman_active": true, "kinetic_energy": "Cl 97%", "motion": "bends GaCl₄ groups"}, {"frequency_cm-1": 112, "symmetry": "B1u (∥ c)", "relative_intensity": 4, "raman_active": false, "kinetic_energy": "Cl 97%", "motion": "bends GaCl₄ groups"}, {"frequency_cm-1": 118, "symmetry": "Ag", "relative_intensity": null, "raman_active": true, "kinetic_energy": "Cl 100%", "motion": "bends GaCl₄ groups"}, {"frequency_cm-1": 121, "symmetry": "Au", "relative_intensity": null, "raman_active": false, "kinetic_energy": "Cl 96%", "motion": "bends GaCl₄ groups"}, {"frequency_cm-1": 127, "symmetry": "B2u (∥ b)", "relative_intensity": 14, "raman_active": false, "kinetic_energy": "Cl 72%, Ga 28%", "motion": "bends GaCl₄ groups"}, {"frequency_cm-1": 129, "symmetry": "B1u (∥ c)", "relative_intensity": 3, "raman_active": false, "kinetic_energy": "Cl 98%", "motion": "bends GaCl₄ groups"}, {"frequency_cm-1": 134, "symmetry": "B1g", "relative_intensity": null, "raman_active": true, "kinetic_energy": "Cl 95%", "motion": "bends GaCl₄ groups"}, {"frequency_cm-1": 134, "symmetry": "B2g", "relative_intensity": null, "raman_active": true, "kinetic_energy": "Cl 69%, Ga 31%", "motion": "bends GaCl₄ groups"}, {"frequency_cm-1": 135, "symmetry": "Ag", "relative_intensity": null, "raman_active": true, "kinetic_energy": "Cl 99%", "motion": "bends GaCl₄ groups"}, {"frequency_cm-1": 139, "symmetry": "B3u (∥ a)", "relative_intensity": 13, "raman_active": false, "kinetic_energy": "Cl 70%, Ga 30%", "motion": "bends GaCl₄ groups"}, {"frequency_cm-1": 145, "symmetry": "Au", "relative_intensity": null, "raman_active": false, "kinetic_energy": "Cl 84%, Ga 16%", "motion": "bends GaCl₄ groups"}, {"frequency_cm-1": 150, "symmetry": "B1u (∥ c)", "relative_intensity": 21, "raman_active": false, "kinetic_energy": "Cl 76%, Ga 24%", "motion": "bends GaCl₄ groups"}, {"frequency_cm-1": 154, "symmetry": "Ag", "relative_intensity": null, "raman_active": true, "kinetic_energy": "Cl 84%, Ga 16%", "motion": "bends GaCl₄ groups"}, {"frequency_cm-1": 155, "symmetry": "B2u (∥ b)", "relative_intensity": 12, "raman_active": false, "kinetic_energy": "Cl 69%, Ga 31%", "motion": "bends GaCl₄ groups"}, {"frequency_cm-1": 155, "symmetry": "B3g", "relative_intensity": null, "raman_active": true, "kinetic_energy": "Cl 84%, Ga 16%", "motion": "bends GaCl₄ groups"}, {"frequency_cm-1": 156, "symmetry": "B1g", "relative_intensity": null, "raman_active": true, "kinetic_energy": "Cl 79%, Ga 21%", "motion": "bends GaCl₄ groups"}, {"frequency_cm-1": 158, "symmetry": "B2g", "relative_intensity": null, "raman_active": true, "kinetic_energy": "Cl 79%, Ga 21%", "motion": "bends GaCl₄ groups"}, {"frequency_cm-1": 160, "symmetry": "Au", "relative_intensity": null, "raman_active": false, "kinetic_energy": "Cl 97%", "motion": "bends GaCl₄ groups"}, {"frequency_cm-1": 165, "symmetry": "B3u (∥ a)", "relative_intensity": 10, "raman_active": false, "kinetic_energy": "Cl 82%, Ga 18%", "motion": "bends GaCl₄ groups"}, {"frequency_cm-1": 173, "symmetry": "B3g", "relative_intensity": null, "raman_active": true, "kinetic_energy": "Cl 75%, Ga 25%", "motion": "bends GaCl₄ groups"}, {"frequency_cm-1": 336, "symmetry": "Au", "relative_intensity": null, "raman_active": false, "kinetic_energy": "Cl 100%", "motion": "stretches Ga–Cl symmetrically"}, {"frequency_cm-1": 338, "symmetry": "B1g", "relative_intensity": null, "raman_active": true, "kinetic_energy": "Cl 100%", "motion": "stretches Ga–Cl symmetrically"}, {"frequency_cm-1": 339, "symmetry": "B1u (∥ c)", "relative_intensity": 0, "raman_active": false, "kinetic_energy": "Cl 99%", "motion": "stretches Ga–Cl symmetrically"}, {"frequency_cm-1": 339, "symmetry": "Ag", "relative_intensity": null, "raman_active": true, "kinetic_energy": "Cl 100%", "motion": "stretches Ga–Cl symmetrically"}, {"frequency_cm-1": 347, "symmetry": "B2u (∥ b)", "relative_intensity": 51, "raman_active": false, "kinetic_energy": "Cl 64%, Ga 36%", "motion": "stretches Ga–Cl antisymmetrically"}, {"frequency_cm-1": 351, "symmetry": "B3g", "relative_intensity": null, "raman_active": true, "kinetic_energy": "Cl 64%, Ga 36%", "motion": "stretches Ga–Cl antisymmetrically"}, {"frequency_cm-1": 354, "symmetry": "B2g", "relative_intensity": null, "raman_active": true, "kinetic_energy": "Cl 67%, Ga 33%", "motion": "stretches Ga–Cl antisymmetrically"}, {"frequency_cm-1": 357, "symmetry": "B3u (∥ a)", "relative_intensity": 100, "raman_active": false, "kinetic_energy": "Cl 63%, Ga 37%", "motion": "stretches Ga–Cl antisymmetrically"}, {"frequency_cm-1": 357, "symmetry": "B1u (∥ c)", "relative_intensity": 74, "raman_active": false, "kinetic_energy": "Cl 62%, Ga 38%", "motion": "stretches Ga–Cl antisymmetrically"}, {"frequency_cm-1": 359, "symmetry": "Ag", "relative_intensity": null, "raman_active": true, "kinetic_energy": "Cl 64%, Ga 36%", "motion": "stretches Ga–Cl antisymmetrically"}, {"frequency_cm-1": 364, "symmetry": "Au", "relative_intensity": null, "raman_active": false, "kinetic_energy": "Cl 65%, Ga 35%", "motion": "stretches Ga–Cl antisymmetrically"}, {"frequency_cm-1": 369, "symmetry": "B1g", "relative_intensity": null, "raman_active": true, "kinetic_energy": "Cl 61%, Ga 39%", "motion": "stretches Ga–Cl antisymmetrically"}, {"frequency_cm-1": 371, "symmetry": "B2g", "relative_intensity": null, "raman_active": true, "kinetic_energy": "Cl 60%, Ga 40%", "motion": "stretches Ga–Cl antisymmetrically"}, {"frequency_cm-1": 372, "symmetry": "B2u (∥ b)", "relative_intensity": 28, "raman_active": false, "kinetic_energy": "Cl 62%, Ga 38%", "motion": "stretches Ga–Cl antisymmetrically"}, {"frequency_cm-1": 377, "symmetry": "B3g", "relative_intensity": null, "raman_active": true, "kinetic_energy": "Cl 60%, Ga 40%", "motion": "stretches Ga–Cl antisymmetrically"}, {"frequency_cm-1": 381, "symmetry": "B3u (∥ a)", "relative_intensity": 13, "raman_active": false, "kinetic_energy": "Cl 60%, Ga 40%", "motion": "stretches Ga–Cl antisymmetrically"}]}, "ground_state": {"method": "r²SCAN+rVV10", "program": "dft", "energy_above_hull_meV_per_atom": 30, "magnetic_order": "none"}, "notes_on_the_results": {"notes": ["The Born charges, as means over directions and each element's atoms, are 2.35 for Ga and −1.17 for Cl. A line's dipole needn't follow from the mean Born charges, since their principal values run from 1.63 to 3.13 for Ga and from −1.89 to −0.52 for Cl.", "The remaining notes are on the crystal's structure and ground state.", "Its volume ends 6% smaller than in the measured structure from which it began, which is beyond the usual error.", "The crystal lies 30 meV per atom above another structure of this formula, one built by analogy with a form of GaBrCl, in space group C2/m."]}, "run_times": {"this_property": ["r²SCAN+rVV10 finite-difference Γ-point phonons with their ground state (24 atoms, 16 k-points): 1.8 min on 16 vCPUs (AMD EPYC).", "r²SCAN DFPT permittivity and Born charges with their ground state (24 atoms, 16 k-points, further k-points of its own for the field's response): 28 s on 16 vCPUs (AMD EPYC).", "Together these used 36 vCPU-minutes."]}}